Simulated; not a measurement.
{"material": "amorphous Tm₂O₃ on 4H-SiC", "family": "amorphous insulators on GaN and silicon carbide", "design": {"channel": "4H-SiC", "host": "Tm", "guest": null, "share": 0.5, "nitrogen": 0}, "what": "one cell of amorphous Tm₂O₃", "formula": "Tm40O60", "method": "Quenched from the melt with the learned potential PET-MAD, which also gave the vibrations, and relaxed with its cell in r²SCAN (our DFT code). The gap with vibrations is from one snapshot, so its difference from the gap at rest is noisy. A gap is at Γ. It passes over one filled level for every 20 anions, and up to as many empty ones that are spread over fewer than ten atoms. The optical permittivity is from r²SCAN in VASP.", "check_against_measurements": {"summary": "Barriers for holes were compared with 18 photoemission values from three groups, mostly of simple oxides on GaN. A change of insulator within one group's values was 0.63 eV off, against 1.03 eV for predicting no change, but among the metal oxides alone it was hardly better than predicting no change. Barriers for electrons failed the same check (1.6 eV off, no better than no change), and oxynitrides, the interface's own dipole and the other properties are unchecked.", "properties": {"barrier for holes": {"bar": "missed, with an error in a change of 0.63 eV, where 0.5 was allowed and predicting no change gives 1.03", "least_change_taken_as_resolved": "0.65 eV"}}, "failed": {"barrier for electrons": "an error in a change of 1.63 eV, against a bar of 0.50 and 1.60 for predicting no change"}}, "known_limit": "Against 12 measured cases on GaN and SiC, ten of this method's conduction edges were within about 0.8 eV, as often high as low. MgO's was about 3 eV too low, and that of an oxide of Al and Ti 1.5 eV too high. So a change in the barrier for electrons between insulators was no better than predicting none. Where our DFT code holds a lanthanide's 4f shell in the core, it uses pslibrary's PAW files with an added f projector. That projector was set by agreement with VASP, so a repeat in VASP isn't wholly independent.", "caveats": ["The learned potential treated Tm as Lu. DFT has Tm with its 4f shell in the core, so the edges leave out any 4f levels.", "By our own rule, a cell is partly crystallised if its cations' strongest Bragg peak is over half a perfect crystal's. Glassy ones have 0.15 to 0.4 of it, and some lie between.", "The hybrid's gaps of these glasses can miss those of real films by about 2 eV either way. Silica's is 9.9 eV against a measured 8.9 (Afanas'ev and Stesmans, 2000), and MgO's barriers on GaN are 2.3 eV for holes and 0.1 for electrons, against a measured 1.2 and 2.8 (Supardan and colleagues, 2019)."], "quench_ps": 14.7, "partly_crystallised": false, "density_g_cm3": 8.973, "optical_permittivity_zz": 3.747, "gap_ev": {"r2scan": 4.083, "hse06": 5.069, "dielectric_dependent_pbe0": 5.953, "dielectric_dependent_pbe0_with_vibrations": 5.345}, "cations": {"Tm": {"anions_around": 6.0, "median_bond_angstrom": 2.225}}, "largest_force_left_ev_angstrom": 0.013, "structure_from_learned_potential": {"lattice_angstrom": [[11.228, 0.0, 0.0], [0.0, 11.228, 0.0], [0.0, 0.0, 11.228]], "sites_fractional": [["O", 0.0717, 0.842, 0.333], ["Tm", 0.4996, 0.229, 0.9638], ["Tm", 0.9354, 0.6732, 0.1365], ["O", 0.3253, 0.3152, 0.9299], ["Tm", 0.3976, 0.6732, 0.1006], ["O", 0.2458, 0.84, 0.7782], ["Tm", 0.9748, 0.9569, 0.0043], ["Tm", 0.7113, 0.306, 0.2801], ["O", 0.8039, 0.3469, 0.1153], ["Tm", 0.222, 0.7865, 0.598], ["Tm", 0.3352, 0.2619, 0.7291], ["O", 0.7989, 0.6127, 0.7655], ["O", 0.2876, 0.7142, 0.2577], ["O", 0.365, 0.2027, 0.5561], ["O", 0.3459, 0.2228, 0.2848], ["Tm", 0.2264, 0.2431, 0.4291], ["O", 0.3963, 0.7268, 0.5411], ["O", 0.0124, 0.874, 0.8381], ["Tm", 0.6739, 0.4688, 0.0468], ["O", 0.5026, 0.193, 0.7756], ["O", 0.0866, 0.4016, 0.8128], ["Tm", 0.7091, 0.8975, 0.34], ["O", 0.0158, 0.1266, 0.8738], ["O", 0.0161, 0.8206, 0.5787], ["O", 0.3089, 0.4913, 0.1512], ["O", 0.8079, 0.8523, 0.0103], ["O", 0.0743, 0.2909, 0.0561], ["O", 0.4924, 0.9562, 0.6993], ["O", 0.0584, 0.8037, 0.0761], ["Tm", 0.8094, 0.1534, 0.5026], ["Tm", 0.1099, 0.0018, 0.7314], ["Tm", 0.2065, 0.5469, 0.3166], ["O", 0.6851, 0.1275, 0.6442], ["O", 0.6999, 0.1443, 0.9212], ["O", 0.8153, 0.7331, 0.3018], ["O", 0.118, 0.36, 0.3171], ["Tm", 0.7024, 1.0, 0.0549], ["O", 0.6257, 0.6372, 0.5072], ["Tm", 0.1942, 0.8852, 0.1953], ["Tm", 0.7551, 0.5123, 0.5925], ["O", 0.369, 0.4628, 0.4031], ["O", 0.6005, 0.4689, 0.2229], ["O", 0.6167, 0.9953, 0.2139], ["Tm", 0.9127, 0.7654, 0.7197], ["Tm", 0.0395, 0.9808, 0.4594], ["O", 0.8858, 0.2482, 0.3482], ["Tm", 0.4539, 0.5291, 0.8448], ["Tm", 0.4208, 0.8077, 0.3655], ["Tm", 0.5194, 0.0946, 0.5443], ["O", 0.7697, 0.4585, 0.3964], ["Tm", 0.9322, 0.5211, 0.8734], ["Tm", 0.8823, 0.2355, 0.9866], ["O", 0.9818, 0.1007, 0.6159], ["Tm", 0.5658, 0.7931, 0.6229], ["O", 0.0121, 0.5742, 0.2887], ["O", 0.8437, 0.3494, 0.8392], ["Tm", 0.9827, 0.2681, 0.7122], ["Tm", 0.6803, 0.7292, 0.8996], ["O", 0.6351, 0.183, 0.4122], ["O", 0.5749, 0.9072, 0.933], ["O", 0.2557, 0.0988, 0.8061], ["O", 0.3293, 0.4664, 0.6921], ["Tm", 0.6729, 0.2956, 0.7493], ["Tm", 0.4508, 0.5333, 0.5562], ["O", 0.5432, 0.7315, 0.2507], ["O", 0.8326, 0.3264, 0.6041], ["Tm", 0.3836, 0.9383, 0.8778], ["O", 0.8454, 0.9836, 0.4258], ["Tm", 0.6714, 0.6103, 0.3257], ["Tm", 0.4292, 0.3809, 0.2418], ["Tm", 0.1366, 0.5086, 0.6525], ["Tm", 0.0253, 0.1981, 0.2221], ["Tm", 0.9828, 0.7034, 0.4254], ["Tm", 0.1905, 0.4446, 0.999], ["O", 0.938, 0.5615, 0.5536], ["O", 0.7316, 0.8462, 0.7302], ["O", 0.2985, 0.5956, 0.9336], ["O", 0.5506, 0.2523, 0.1462], ["Tm", 0.6517, 0.0089, 0.7841], ["O", 0.1167, 0.1127, 0.3558], ["O", 0.3445, 0.9563, 0.2904], ["Tm", 0.1965, 0.1611, 0.9779], ["O", 0.1656, 0.6235, 0.495], ["O", 0.5511, 0.6163, 0.9968], ["O", 0.5643, 0.9128, 0.4621], ["O", 0.5825, 0.391, 0.902], ["Tm", 0.4463, 0.0864, 0.2075], ["O", 0.8051, 0.599, 0.0121], ["O", 0.1213, 0.0442, 0.1046], ["O", 0.0577, 0.6414, 0.7713], ["O", 0.8722, 0.0876, 0.1083], ["Tm", 0.1575, 0.7337, 0.9176], ["O", 0.0967, 0.3414, 0.5667], ["O", 0.0527, 0.5757, 0.0133], ["Tm", 0.9616, 0.412, 0.4213], ["O", 0.2023, 0.965, 0.5634], ["O", 0.3853, 0.0825, 0.0231], ["O", 0.5862, 0.4291, 0.6481], ["O", 0.5337, 0.6722, 0.762], ["O", 0.3076, 0.8262, 0.0239]]}, "structure_after_r2scan": {"lattice_angstrom": [[11.019, 0.051, -0.208], [0.051, 11.362, -0.161], [-0.208, -0.161, 11.414]], "sites_fractional": [["O", 0.0707, 0.8453, 0.3307], ["Tm", 0.5049, 0.2274, 0.9644], ["Tm", 0.9363, 0.6853, 0.1317], ["O", 0.325, 0.3102, 0.9316], ["Tm", 0.4007, 0.6709, 0.1035], ["O", 0.2445, 0.8385, 0.7831], ["Tm", 0.9777, 0.9582, 0.0021], ["Tm", 0.709, 0.3012, 0.2764], ["O", 0.8049, 0.3447, 0.1196], ["Tm", 0.2235, 0.7851, 0.6037], ["Tm", 0.3294, 0.2567, 0.7309], ["O", 0.7968, 0.6122, 0.7644], ["O", 0.2843, 0.7146, 0.2553], ["O", 0.3642, 0.2047, 0.5576], ["O", 0.3376, 0.2247, 0.2734], ["Tm", 0.2334, 0.2576, 0.4247], ["O", 0.3948, 0.7228, 0.5401], ["O", 0.0068, 0.8704, 0.8366], ["Tm", 0.6786, 0.4731, 0.0485], ["O", 0.5022, 0.1938, 0.7759], ["O", 0.0901, 0.4027, 0.8099], ["Tm", 0.7067, 0.8964, 0.3403], ["O", 0.0138, 0.122, 0.8749], ["O", 0.0188, 0.8258, 0.5788], ["O", 0.3056, 0.4943, 0.1514], ["O", 0.8137, 0.8488, 0.0276], ["O", 0.0768, 0.2913, 0.0543], ["O", 0.4936, 0.9552, 0.6968], ["O", 0.0647, 0.8069, 0.0721], ["Tm", 0.8062, 0.1541, 0.5002], ["Tm", 0.1034, 0.9964, 0.7321], ["Tm", 0.2012, 0.5498, 0.3124], ["O", 0.6843, 0.1274, 0.6422], ["O", 0.7015, 0.1438, 0.9236], ["O", 0.8115, 0.7324, 0.3062], ["O", 0.1118, 0.3663, 0.3156], ["Tm", 0.7051, 0.0009, 0.0578], ["O", 0.6202, 0.6307, 0.5089], ["Tm", 0.1953, 0.887, 0.1977], ["Tm", 0.7514, 0.5097, 0.5939], ["O", 0.3624, 0.4508, 0.4009], ["O", 0.598, 0.4696, 0.2175], ["O", 0.6182, 0.9919, 0.2107], ["Tm", 0.9139, 0.7574, 0.7103], ["Tm", 0.0477, 0.9871, 0.4577], ["O", 0.8852, 0.2466, 0.3504], ["Tm", 0.4577, 0.5318, 0.8412], ["Tm", 0.4183, 0.8052, 0.3698], ["Tm", 0.515, 0.0877, 0.5425], ["O", 0.7616, 0.4509, 0.3995], ["Tm", 0.9318, 0.5223, 0.8717], ["Tm", 0.8821, 0.2357, 0.986], ["O", 0.9851, 0.1033, 0.6146], ["Tm", 0.5673, 0.7897, 0.6258], ["O", 0.008, 0.5818, 0.2843], ["O", 0.8443, 0.3492, 0.8422], ["Tm", 0.9831, 0.2688, 0.712], ["Tm", 0.6828, 0.7307, 0.9007], ["O", 0.6275, 0.1746, 0.4071], ["O", 0.5838, 0.9088, 0.9271], ["O", 0.253, 0.0976, 0.8055], ["O", 0.3272, 0.4676, 0.6906], ["Tm", 0.6693, 0.2974, 0.7487], ["Tm", 0.4424, 0.5311, 0.5546], ["O", 0.541, 0.7288, 0.2555], ["O", 0.8275, 0.3272, 0.6084], ["Tm", 0.3885, 0.9347, 0.8809], ["O", 0.8478, 0.9853, 0.4255], ["Tm", 0.6711, 0.6069, 0.3306], ["Tm", 0.4256, 0.3796, 0.2369], ["Tm", 0.1347, 0.5094, 0.6521], ["Tm", 0.0274, 0.201, 0.2215], ["Tm", 0.9811, 0.7094, 0.4225], ["Tm", 0.1915, 0.444, 0.995], ["O", 0.9302, 0.5739, 0.5506], ["O", 0.7341, 0.8441, 0.7323], ["O", 0.3012, 0.5915, 0.9346], ["O", 0.5511, 0.246, 0.1498], ["Tm", 0.6567, 0.0109, 0.7816], ["O", 0.1199, 0.1206, 0.3596], ["O", 0.3512, 0.9576, 0.295], ["Tm", 0.1981, 0.1594, 0.9783], ["O", 0.1652, 0.6186, 0.4946], ["O", 0.5554, 0.6206, 0.9963], ["O", 0.568, 0.906, 0.4665], ["O", 0.583, 0.3908, 0.9055], ["Tm", 0.4466, 0.086, 0.2075], ["O", 0.8081, 0.6005, 0.0076], ["O", 0.128, 0.0455, 0.1052], ["O", 0.0582, 0.639, 0.7718], ["O", 0.8775, 0.0913, 0.1066], ["Tm", 0.1607, 0.7327, 0.9187], ["O", 0.0903, 0.3449, 0.5648], ["O", 0.0552, 0.581, 0.0117], ["Tm", 0.9592, 0.4143, 0.421], ["O", 0.2085, 0.9602, 0.5687], ["O", 0.3917, 0.0804, 0.0198], ["O", 0.5813, 0.4356, 0.6571], ["O", 0.5302, 0.6794, 0.7661], ["O", 0.3159, 0.8247, 0.0256]]}, "run_times": ["r²SCAN and HSE06 on the channel's crystal in our DFT code (8 atoms): 8 s on 16 vCPUs (Intel Xeon).", "melt, quench and vibrations of the glass with PET-MAD, 6 runs (100 atoms): 1,040 to 2,305 s each on 4 vCPUs (AMD EPYC, Intel Xeon).", "r²SCAN relaxation of the glass in our DFT code, 6 runs (100 atoms): 101 to 878 s each on 16 vCPUs (AMD EPYC, Intel Xeon).", "levels of the glass in our DFT code, once with HSE06 and twice with dielectric-dependent PBE0, 6 runs (100 atoms): 205 to 472 s each on 16 vCPUs (AMD EPYC, Intel Xeon).", "melt and quench of the insulator on the channel with PET-MAD, 10 runs (270 atoms): 822 to 1,929 s each on 16 vCPUs (AMD EPYC, Intel Xeon).", "r²SCAN relaxation of the stack in our DFT code, 10 runs (366 atoms): 177 to 464 s each on 16 vCPUs (AMD EPYC, Intel Xeon)."]}